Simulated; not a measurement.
{"formula": "CoO", "space_group": "Fm-3m", "property": "the elastic constants, and the bulk, shear and Young's moduli, in a hybrid", "method": {"name": "small strains in a hybrid, starting from the crystal as relaxed in B3LYP", "program": "dft", "run_in": "B3LYP", "as_run": ["The DFT code strained the relaxed crystal in B3LYP. Its stresses aren't corrected for its coarse k-mesh, since r²SCAN may not hold this insulator's state."], "in_general": "The crystal is strained slightly along each independent direction, in the hybrid that relaxed it and its own magnetic order. Each cell's atoms are relaxed on a coarse k-mesh, and r²SCAN's change of stress on a fine one corrects for that, except in a magnetic or correlated insulator, or where a strain nearly closes r²SCAN's gap. The moduli are Hill's means at 0 K. The DFT code relaxes the crystal and each strained cell's atoms, and gives the stresses. Our own scripts combine them and fit the constants."}, "caution": "Some of these results are doubtful; see the notes after them.", "values": {"bulk_modulus_in_GPa": 180, "shear_modulus_in_GPa": 73, "Young's_modulus_in_GPa": 193}, "structure": {"cell": {"a": 4.295}, "sites": [["Co", "4a", 0, 0, 0], ["O", "4b", 0.5, 0.5, 0.5]], "relaxed_in": "B3LYP", "starting_structure": "a measured one from the Crystallography Open Database"}, "notes_on_the_results": {"notes": ["The DFT code strained the relaxed crystal in B3LYP. Its stresses aren't corrected for its coarse k-mesh, since r²SCAN may not hold this insulator's state.", "Elastic constants in GPa (atoms relaxed under strains of about 1%, averaged over magnetic domains): C₁₁ = 259, C₁₂ = 140, C₄₄ = 83.3.", "A polycrystal, by Hill's mean: bulk modulus 180 GPa, shear modulus 72.9 GPa, Young's modulus 193 GPa, Poisson's ratio 0.32."]}, "run_times": {"this_calculation": ["B3LYP relaxation in a fixed cell for the elastic constants, 5 runs (4 atoms, 196 k-points, spin-polarised, 1 step): 18 s to 2.3 min each on 16 vCPUs, summing to 7.1 min."]}}